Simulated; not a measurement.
{"formula": "Ca3Zn11", "space_group": "Immm", "property": "optical response and colour of a metal", "method": {"name": "r²SCAN", "program": "dft", "known_error": "In our tests on 21 metals, its reflectance near 633 nm missed the measured one by 4 percentage points in the median, but by 19 to 28 in copper, TiN and AuAl₂, and in an earlier test by 38 in VN."}, "notes": ["The spectrum is that of independent particles, without local fields or spin–orbit coupling. The free electrons' damping isn't calculated, but taken as 0.1 eV. The transitions between bands are smeared by 0.1 eV, and their lifetimes, which would smooth peaks and dips, are left out.", "A reflectance is a flat surface's at normal incidence, and the colour is that of its mirror reflection in daylight. They and ε are means over polarisations. The film is free-standing and has that mean ε, and the sunlight is AM1.5G. The sphere is far smaller than the wavelength, and a value for a range is a mean over photon energy.", "The lowest plasmon is taken as the first energy at which ε₁ rises through zero with an ε₂ under 2, or under 5 if that zero is sharp. The strongest peak of energy loss can lie far higher. Over 8 eV ε₁ often grazes zero, so the plasmon can be many eV wide, and another zero could have counted. Its energy hasn't been tested against measurement."], "values": {"unscreened_plasma_energy_of_free_electrons_eV": 4.66, "least_unscreened_plasma_energy_over_polarisations_eV": 4.17, "polarisation_of_plasmon_and_onset": "along a", "lowest_plasmon_eV": 11.54, "interband_onset_eV": null, "reflectance_percent": {"450 nm": 66, "550 nm": 67, "633 nm": 71, "650 nm": 72}, "permittivity_at_633_nm": {"ε1": -15, "ε2": 18}, "interband_ε2": {"0.5 eV": 106, "0.75 eV": 76, "1 eV": 48, "1.25 eV": 37, "1.5 eV": 30, "2 eV": 17, "3 eV": 10, "5 eV": 4.3}, "plasmonic_quality_−ε1/ε2_at_633_nm": 0.84, "colour_CIELAB": {"L*": 86, "a*": 1, "b*": 2, "C*": 2}, "sunlight_absorbed_by_an_opaque_piece_percent": 28, "daylight_through_a_10_nm_film_percent": 24, "width_of_hyperbolic_range_eV": 0.0, "absorption_of_a_small_sphere_in_water_um2_per_um3": {"400 to 700 nm": 15, "700 to 1350 nm": 3.3}, "mean_interband_ε2_from_800_to_2500_nm": 56}, "structure": {"cell": {"a": 4.33, "b": 9.018, "c": 12.941}, "sites": [["Ca", "2a", 0, 0, 0], ["Ca", "4i", 0, 0, 0.2983], ["Zn", "2d", 0.5, 0, 0.5], ["Zn", "4h", 0, 0.1949, 0.5], ["Zn", "8l", 0, 0.2844, 0.1294], ["Zn", "8l", 0, 0.356, 0.3347]], "relaxed_in": "r²SCAN", "starting_structure": "a calculated one from the Open Quantum Materials Database"}, "ground_state": {"method": "r²SCAN", "program": "dft", "energy_above_hull_meV_per_atom": 9, "magnetic_order": "none"}, "notes_on_the_results": {"notes": ["The free electrons' plasma energy is 4.66 eV (5.4 along a, 4.4 along b and 4.2 along c). The plasmon is given for light polarised along a, where the crystal conducts best. With the transitions between bands, the lowest plasmon lies at 11.54 eV, where that polarisation's ε₁ rises through zero and ε₂, with the free electrons' part, is 0.57.", "For light polarised along a, the ε₂ of the transitions between bands is already over 1 at 0.3 eV, the lowest energy that is looked at, so no onset is given. A clear window, in which it stays under 1 just above the plasmon, is looked for only where the plasmon lies under 5 eV.", "At 633 nm, depending on the polarisation, it reflects 71% along a, 75% along b and 67% along c, a contrast of 8 points.", "The absorption of a small sphere of it in water has no strong, clear peak between 0.5 and 5 eV, but rises to 123 μm² per μm³ by 5 eV. The sphere's plasmon needs ε₁ near −3.5 and a small ε₂."]}, "run_times": {"this_property": ["r²SCAN single point with independent-particle optics (14 atoms, 288 k-points, 144-point k-mesh for the optics, 172 bands, k·p interpolation between the k-points): 2.6 min on 4 vCPUs (AMD EPYC)."]}}